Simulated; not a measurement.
{"formula": "Hf4C2SeS", "space_group": "P-6m2", "property": "Bader charges", "method": {"name": "r²SCAN, with Bader's analysis of the density", "program": "our DFT code", "known_error": "In our tests on over 100 crystals, our DFT code's and VASP's mean charges of an element differed by 0.01 e in the median, and by about 0.3 e at most, in perchlorates, where our DFT code's match a calculation with all the electrons."}, "notes": ["Sites are numbered by element in the order of the structure's list, and are given only where an element's atoms differ by 0.05 e or more.", "A Bader charge is not an oxidation state: in a salt it's usually smaller, and in an alloy it also counts how the atoms share the space.", "Our own script averages the atoms' charges, and gives any maximum of the density on a bond between two like atoms of a non-metal or metalloid to those atoms.", "Electrons between the atoms, as in an electride, count as an atom's unless the density has a maximum there.", "The values leave out spin–orbit coupling."], "values": {"mean_charges_e": {"Hf": 1.83, "C": -2.29, "Se": -1.32, "S": -1.43}, "charges_of_unlike_sites_e": {"Hf1": 1.86, "Hf2": 1.8}, "mean_basin_volumes_Å3": {"Hf": 12.5, "C": 14.5, "Se": 23.0, "S": 20.9}}, "structure": {"cell": {"a": 3.406, "c": 12.22}, "sites": [["Hf", "2g", 0, 0, 0.3525], ["Hf", "2h", "1/3", "2/3", 0.1584], ["C", "2i", "2/3", "1/3", 0.2554], ["Se", "1a", 0, 0, 0], ["S", "1d", "1/3", "2/3", 0.5]], "relaxed_in": "r²SCAN", "starting_structure": "a calculated one from the Open Quantum Materials Database"}, "ground_state": {"method": "r²SCAN", "program": "our DFT code", "energy_above_hull_meV_per_atom": 2, "magnetic_order": "none"}, "run_times": {"this_property": ["Our DFT code, r²SCAN single point with Bader charges (8 atoms, 900 k-points): 42 s on 4 vCPUs (AMD EPYC)."]}}